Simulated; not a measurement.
{"material": "amorphous SiO₂/largely crystalline HfO₂ with an oxide layer of 50% La and 50% Sc", "family": "dipole layers between amorphous silica and largely crystalline hafnia", "design": {"dopant": "La", "codopant": "Sc", "share": 50}, "added_cations_1e14_per_cm2": {"La": 3.63, "Sc": 3.63}, "method": "Learned potentials made this structure. NEP89 quenched the two films, and PET-MAD relaxed them, and then, with every mass set to 25 u, melted the middle of the stack at 5000 K, held it at 3200 K for 4.5 ps, cooled it to 1400 K in 9 ps and then to 100 K, and relaxed it. r²SCAN at 500 eV (PAW, Γ point, dipole correction) then relaxed it for up to 12 steps, towards 0.12 eV/Å. Atoms tagged 0 stayed where the potentials put them, and those tagged 2 moved as one body. The undoped stacks' and crystalline oxides' values were calculated beforehand in the DFT code, with the same PAW files. A threshold shift is the vacuum step of a blank, which is the same stack with a layer of HfO₂, less this stack's.", "check_against_measurements": "This method missed its check: for six elements, differences between mean shifts were 0.32 V off, where 0.25 was allowed and predicting no change gives 0.44. That supports a large change's direction, and not its size. The other quantities are unchecked. Measured with Sc alone, in other stacks: −0.05 V for a whole film of its oxide, with fixed charge taken out (Adachi et al., ECS Transactions 11(4), 157, 2007).", "limits": "There is no silicon channel, gate metal or fixed charge, and the layer was put at the interface by hand. The potentials have no explicit long-range electrostatics. PET-MAD's energies favour large dipoles more than r²SCAN's do, so it probably exaggerates differences between layers. The slab's free faces can set its gap. The melt's height is fixed by an assumed volume for each oxide, which the added thickness mostly repeats.", "note": "This is one small glass. Its step scatters from glass to glass by 0.6 to 1.2 V, depending on the layer, so only the mean of many is a prediction. A state's shares are as the DFT code divides it among the atoms, and another division would give other shares.", "zero_of_the_shifts": "The blank only adds HfO₂ to HfO₂, which should shift nothing, yet its vacuum step lies 0.26 ± 0.05 V from that of the stack with no layer, for an unknown cause. So the zero of these shifts is unsure by about that much, and those from the blank were mostly more negative than the measured ones.", "threshold_shift_of_all_cells_V": {"mean": -0.437, "standard_error": 0.065, "cells": 128, "mean_from_the_stack_with_no_layer": -0.172}, "r2SCAN": {"vacuum_step_hafnia_less_silica_eV": -0.89, "slab_gap_eV": 4.078, "highest_filled_state_shares": {"Si": 0.01, "O": 0.93, "Hf": 0.01, "La": 0.01, "Sc": 0.05}, "lowest_empty_state_shares": {"Si": 0.0, "O": 0.39, "Hf": 0.6, "La": 0.0, "Sc": 0.0}, "threshold_shift_V": -0.529, "largest_force_left_eV_per_angstrom": 0.445, "dopants": {"La": {"effective_coordination_number": 5.38, "oxygen_bond_angstrom": 2.42, "share_of_its_oxygens_on_Si": 0.4, "share_of_its_oxygens_on_Hf": 0.6}, "Sc": {"effective_coordination_number": 4.63, "oxygen_bond_angstrom": 2.081, "share_of_its_oxygens_on_Si": 0.33, "share_of_its_oxygens_on_Hf": 0.53}}, "Si_O_Si_bridges": 43, "oxygens_on_one_Si": 10, "O_O_bonds": 0}, "structure_from_the_learned_potentials": {"cell_angstrom": [10.5, 10.5, 29.0], "elements": "Si O O Si Si Si Si O O Si Si O Si O O O O O O Si O O Si O O O O Si O Si O Si O O O O O O Si O O O Si O Si O Si Si O Si O Si Si O O Si O O O O O O O Si O Si O O O O O O O O O Hf Hf Hf O O O Hf O Hf O Hf O Hf Hf Hf O O O Hf O O Hf Hf O O Hf Hf O O O Hf O O Hf O O Hf O O O O O Hf Hf O O Hf O O Hf O O Hf Hf O O O O O O O O O O O Hf O O O La O O Sc La O O O La Sc O O Sc La O O O Sc O O", "tags": "00011000001101010111011001100101111101110100111110001101111001001010101012121222221222212211211211212121112211121121212211221222211121121121112211111111111111111111", "positions_angstrom": [[0.76, 0.581, 5.85], [4.452, 4.374, 8.016], [8.65, 3.185, 6.739], [4.175, 5.66, 11.036], [0.167, 5.613, 9.528], [4.683, 7.5, 6.549], [5.706, 1.906, 5.942], [0.191, 9.733, 6.556], [2.17, 0.05, 5.197], [8.631, 1.666, 6.15], [6.98, 6.77, 10.796], [3.524, 6.521, 9.914], [9.533, 9.768, 7.699], [1.642, 5.309, 13.4], [4.379, 6.017, 5.936], [0.81, 5.081, 10.892], [1.183, 1.844, 6.775], [1.513, 2.946, 12.263], [8.077, 5.935, 11.704], [7.876, 1.508, 12.191], [5.341, 3.475, 5.678], [5.437, 10.087, 9.429], [8.226, 4.525, 12.571], [3.704, 10.429, 7.452], [3.813, 7.754, 7.905], [1.202, 6.539, 15.653], [9.998, 7.094, 9.847], [9.352, 4.511, 7.342], [2.787, 3.875, 6.039], [4.227, 7.315, 13.648], [4.206, 8.718, 5.559], [0.819, 4.363, 12.363], [10.141, 9.78, 9.184], [7.504, 4.619, 14.047], [7.782, 3.126, 11.836], [7.258, 0.545, 11.007], [7.197, 1.58, 5.399], [9.675, 9.647, 14.136], [3.587, 3.452, 9.122], [6.669, 8.356, 11.124], [8.646, 0.603, 7.392], [3.762, 4.103, 10.631], [1.56, 3.396, 6.986], [2.054, 3.38, 8.532], [2.585, 7.256, 8.893], [6.904, 8.947, 16.064], [0.191, 8.568, 10.113], [2.237, 5.553, 14.875], [1.776, 8.45, 9.661], [7.62, 7.162, 7.698], [9.89, 1.242, 5.156], [4.726, 0.668, 8.482], [6.086, 9.912, 10.948], [1.318, 0.066, 13.05], [8.622, 8.436, 7.695], [10.245, 10.251, 12.743], [7.24, 6.755, 9.202], [3.971, 1.851, 9.415], [3.795, 1.682, 14.474], [9.582, 4.357, 8.939], [0.354, 4.46, 6.707], [10.364, 9.026, 11.62], [4.675, 0.869, 5.222], [4.265, 4.461, 6.391], [9.448, 1.054, 12.221], [3.661, 10.243, 5.827], [1.41, 6.144, 8.514], [8.454, 5.859, 7.114], [5.821, 7.324, 13.827], [5.608, 1.663, 7.559], [5.762, 5.73, 11.016], [6.298, 7.531, 6.811], [5.023, 4.915, 20.105], [6.6, 1.403, 23.841], [7.466, 10.332, 18.054], [5.162, 1.402, 22.316], [6.216, 1.426, 18.355], [10.417, 4.897, 22.311], [6.274, 10.151, 22.029], [9.044, 4.896, 23.78], [3.748, 6.657, 21.836], [10.412, 1.402, 22.312], [2.255, 7.195, 18.46], [5.159, 8.403, 22.321], [3.746, 10.155, 21.833], [7.747, 10.15, 23.413], [9.006, 3.142, 21.828], [3.741, 6.556, 19.649], [7.75, 6.65, 23.414], [7.75, 3.147, 23.411], [3.589, 8.752, 13.954], [4.953, 3.173, 18.246], [3.788, 8.407, 23.793], [4.034, 2.764, 16.166], [5.391, 4.326, 16.116], [9.0, 6.652, 21.829], [3.677, 10.21, 19.791], [8.734, 10.237, 19.723], [1.348, 8.402, 23.84], [10.114, 4.86, 20.199], [2.497, 6.652, 23.418], [8.944, 3.143, 19.61], [6.283, 3.15, 22.02], [10.172, 1.29, 20.203], [10.03, 6.602, 18.109], [3.569, 3.118, 19.721], [1.033, 3.15, 22.02], [6.605, 4.898, 23.841], [1.091, 1.111, 18.456], [4.982, 1.376, 20.117], [9.954, 10.278, 18.165], [2.499, 3.15, 23.415], [5.172, 6.712, 18.133], [9.035, 1.439, 15.858], [1.026, 6.652, 22.027], [4.608, 8.39, 20.2], [1.024, 10.153, 22.027], [8.917, 6.584, 19.775], [2.495, 10.153, 23.417], [9.04, 8.402, 23.784], [7.616, 8.164, 19.349], [6.25, 8.563, 17.901], [3.79, 1.402, 23.79], [3.755, 3.148, 21.832], [6.176, 4.858, 18.114], [6.275, 6.653, 22.03], [1.353, 4.899, 23.841], [10.411, 8.402, 22.313], [5.166, 4.899, 22.317], [2.425, 1.496, 19.982], [7.688, 5.015, 19.451], [10.116, 8.398, 20.103], [8.996, 10.152, 21.827], [2.543, 4.796, 19.547], [1.839, 9.723, 19.369], [6.6, 8.401, 23.844], [2.591, 2.438, 17.655], [2.514, 4.208, 15.718], [1.348, 1.405, 23.842], [7.667, 1.524, 19.882], [0.71, 8.483, 18.222], [10.381, 2.808, 18.248], [3.794, 4.901, 23.786], [9.04, 1.397, 23.786], [5.572, 10.376, 14.509], [3.731, 6.272, 14.843], [7.117, 1.223, 13.575], [6.196, 5.774, 15.04], [1.432, 9.063, 14.974], [7.528, 3.106, 17.82], [9.798, 4.372, 12.915], [3.735, 6.45, 12.362], [3.028, 1.37, 12.312], [9.348, 6.487, 16.208], [5.619, 1.455, 16.39], [4.983, 10.287, 12.056], [8.355, 3.181, 15.876], [1.108, 4.724, 17.698], [7.351, 6.091, 16.683], [9.728, 4.572, 16.142], [4.913, 10.068, 18.171], [8.794, 10.067, 16.194], [1.608, 10.13, 16.938], [10.035, 8.425, 16.412]]}, "structure_after_r2SCAN": {"cell_angstrom": [10.5, 10.5, 29.0], "elements": "Si O O Si Si Si Si O O Si Si O Si O O O O O O Si O O Si O O O O Si O Si O Si O O O O O O Si O O O Si O Si O Si Si O Si O Si Si O O Si O O O O O O O Si O Si O O O O O O O O O Hf Hf Hf O O O Hf O Hf O Hf O Hf Hf Hf O O O Hf O O Hf Hf O O Hf Hf O O O Hf O O Hf O O Hf O O O O O Hf Hf O O Hf O O Hf O O Hf Hf O O O O O O O O O O O Hf O O O La O O Sc La O O O La Sc O O Sc La O O O Sc O O", "tags": "00011000001101010111011001100101111101110100111110001101111001001010101012121222221222212211211211212121112211121121212211221222211121121121112211111111111111111111", "positions_angstrom": [[0.76, 0.581, 5.85], [4.452, 4.374, 8.016], [8.65, 3.185, 6.739], [4.133, 5.604, 11.031], [0.246, 5.523, 9.528], [4.683, 7.5, 6.549], [5.706, 1.906, 5.942], [0.191, 9.733, 6.556], [2.17, 0.05, 5.197], [8.631, 1.666, 6.15], [6.994, 6.671, 10.806], [3.604, 6.695, 10.034], [9.533, 9.768, 7.699], [2.007, 4.138, 13.23], [4.379, 6.017, 5.936], [0.93, 4.906, 10.844], [1.183, 1.844, 6.775], [1.236, 2.34, 11.625], [8.109, 5.776, 11.642], [7.78, 1.38, 12.438], [5.341, 3.475, 5.678], [5.477, 10.087, 9.419], [8.357, 4.46, 12.628], [3.704, 10.429, 7.452], [3.813, 7.754, 7.905], [1.089, 5.272, 15.432], [10.055, 6.994, 9.819], [9.352, 4.511, 7.342], [2.787, 3.875, 6.039], [4.165, 6.641, 13.77], [4.206, 8.718, 5.559], [0.881, 3.816, 12.081], [10.117, 9.743, 9.19], [7.861, 4.799, 14.151], [7.788, 3.002, 12.096], [7.082, 0.487, 11.249], [7.197, 1.58, 5.399], [9.437, 8.861, 14.023], [3.585, 3.415, 9.097], [6.73, 8.282, 11.16], [8.646, 0.603, 7.392], [3.722, 4.102, 10.556], [1.56, 3.396, 6.986], [2.054, 3.38, 8.532], [2.632, 7.246, 8.926], [6.712, 7.474, 16.029], [0.18, 8.496, 10.066], [2.333, 4.52, 14.764], [1.763, 8.447, 9.618], [7.62, 7.162, 7.698], [9.89, 1.242, 5.156], [4.726, 0.668, 8.482], [6.018, 9.784, 10.959], [1.1, -0.362, 13.371], [8.622, 8.436, 7.695], [10.062, 9.837, 12.907], [7.222, 6.727, 9.199], [3.968, 1.824, 9.396], [3.864, 0.772, 14.401], [9.582, 4.357, 8.939], [0.354, 4.46, 6.707], [10.356, 8.889, 11.578], [4.675, 0.869, 5.222], [4.265, 4.461, 6.391], [9.277, 0.715, 12.56], [3.661, 10.243, 5.827], [1.522, 6.077, 8.554], [8.454, 5.859, 7.114], [5.744, 6.581, 13.788], [5.608, 1.663, 7.559], [5.72, 5.712, 11.058], [6.298, 7.531, 6.811], [5.033, 3.619, 19.917], [6.646, 0.051, 23.624], [7.406, 8.944, 17.961], [5.208, 0.05, 22.098], [6.257, 0.12, 18.239], [10.463, 3.545, 22.094], [6.32, 8.798, 21.812], [9.091, 3.544, 23.562], [3.794, 5.305, 21.619], [10.458, 0.049, 22.096], [2.23, 5.847, 18.236], [5.205, 7.051, 22.104], [3.792, 8.803, 21.616], [7.793, 8.798, 23.196], [9.052, 1.789, 21.611], [3.686, 5.22, 19.439], [7.796, 5.297, 23.197], [7.796, 1.794, 23.194], [3.601, 8.088, 14.174], [4.978, 1.932, 18.065], [3.834, 7.055, 23.576], [4.162, 1.784, 16.085], [5.688, 3.283, 15.943], [9.046, 5.299, 21.612], [3.669, 8.894, 19.571], [8.757, 8.857, 19.552], [1.394, 7.05, 23.624], [10.18, 3.516, 19.956], [2.543, 5.299, 23.201], [8.968, 1.802, 19.433], [6.329, 1.798, 21.803], [10.218, -0.073, 19.994], [10.055, 5.297, 17.861], [3.556, 1.799, 19.496], [1.079, 1.797, 21.803], [6.652, 3.545, 23.624], [1.09, -0.214, 18.227], [4.996, 0.074, 19.922], [9.927, 8.908, 17.961], [2.545, 1.797, 23.198], [5.062, 5.376, 17.915], [8.587, 0.036, 15.934], [1.072, 5.299, 21.81], [4.672, 7.06, 19.932], [1.07, 8.8, 21.81], [8.959, 5.254, 19.533], [2.541, 8.8, 23.2], [9.086, 7.049, 23.567], [7.628, 6.871, 19.347], [6.181, 7.204, 17.939], [3.836, 0.05, 23.573], [3.801, 1.796, 21.615], [6.259, 3.613, 18.072], [6.321, 5.3, 21.813], [1.399, 3.547, 23.624], [10.457, 7.05, 22.096], [5.212, 3.547, 22.1], [2.443, 0.15, 19.738], [7.714, 3.678, 19.461], [10.185, 7.038, 19.88], [9.042, 8.8, 21.61], [2.541, 3.47, 19.34], [1.866, 8.38, 19.065], [6.646, 7.048, 23.627], [2.613, 1.235, 17.452], [2.735, 3.222, 15.635], [1.394, 0.053, 23.625], [7.705, 0.154, 19.733], [0.695, 7.124, 17.942], [10.383, 1.45, 18.044], [3.84, 3.548, 23.569], [9.086, 0.044, 23.569], [5.587, 9.528, 14.385], [3.687, 5.487, 14.864], [7.029, 1.15, 13.839], [6.222, 5.246, 15.289], [1.212, 8.023, 14.696], [7.501, 1.837, 17.818], [9.954, 4.187, 12.777], [3.482, 6.09, 12.417], [2.786, 0.848, 12.405], [9.285, 5.085, 15.861], [5.727, 0.354, 16.239], [4.813, 9.926, 12.009], [7.964, 1.776, 15.758], [1.026, 3.4, 17.494], [7.42, 5.076, 16.96], [9.474, 3.166, 15.95], [4.886, 8.828, 17.967], [8.625, 8.647, 16.16], [1.535, 8.888, 16.663], [9.977, 7.12, 16.106]]}, "run_times": ["melt and quench of 2 cells with the learned potential PET-MAD, 64 runs (164 atoms): 2,180 to 5,998 s each on 4 vCPUs (AMD EPYC, Intel Xeon).", "r²SCAN relaxation, 128 runs (164 atoms): 141 to 934 s each on 16 vCPUs (AMD EPYC, Intel Xeon).", "HSE06 single point, 4 runs (164 atoms): 595 to 769 s each on 16 vCPUs (AMD EPYC, Intel Xeon)."]}